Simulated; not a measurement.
{"formula": "LiTaO2", "space_group": "P6_3/mmc", "property": "Seebeck coefficient against doping and temperature", "of": {"carriers": "holes"}, "method": {"name": "Boltzmann equation at a constant relaxation time, on HSE06's bands with spin–orbit coupling, as our own script fitted them to its levels and r²SCAN's", "program": "The DFT code and BoltzTraP2 26.3.1", "known_error": "In our only tests with gaps over 1 eV in r²SCAN, on three oxides and TiCoSb, whose gaps reach 2.2 eV, it fell short of all 14 measured coefficients, typically by a third. Our checks add no k-points between the lines that a note describes, so a value can occasionally be off by several times what they show, above all where many bands cross near an edge, as in a supercell."}, "notes": ["Each mass is that of one parabolic band with as many holes and the same conductivity or Seebeck coefficient.", "The values without an axis are for grains of all orientations side by side.", "While one sign of carrier conducts, the coefficient depends on how the relaxation time changes with energy, and not on its length. The second set of values has scattering in proportion to the density of states, which in doped crystals missed measurements by more, nearly always falling short, and sometimes had the wrong sign.", "Doping only moves the Fermi level in the static crystal's bands, which is crude at 10²¹ per cm³. Phonon drag and polarons are left out, and whether the crystal can be so doped or so heated isn't calculated.", "The remaining notes are on the crystal's structure and ground state.", "The gap in r²SCAN is typically 20 to 30% too narrow, by our tests.", "With spin–orbit coupling a gap in r²SCAN is usually too narrow, so it needn't be nearer the real one than the gap without."], "caution": "Some of these results are doubtful; see the notes after them.", "values": {"net_doping_per_cm3": [1e+18, 1e+19, 1e+20, 1e+21], "seebeck_coefficient_microvolt_per_K": {"300 K": [449, 255, 94, 31], "600 K": [541, 345, 163, 67], "900 K": [603, 406, 219, 103]}, "seebeck_coefficient_with_scattering_by_density_of_states_microvolt_per_K": {"300 K": [401, 210, 60, -12], "600 K": [487, 291, 113, -5], "900 K": [538, 341, 153, 11]}, "seebeck_coefficient_by_axis_microvolt_per_K": {"a": {"300 K": [449, 255, 94, 34], "600 K": [542, 345, 164, 73], "900 K": [606, 409, 222, 111]}, "c": {"300 K": [448, 254, null, null], "600 K": [538, null, null, null], "900 K": [null, null, null, null]}}, "conductivity_over_relaxation_time_1e18_per_ohm_m_s": {"300 K": [0.042, 0.42, 4.0, 29], "600 K": [0.039, 0.39, 3.8, 28], "900 K": [0.037, 0.36, 3.5, 27]}, "conductivity_over_relaxation_time_by_axis_1e18_per_ohm_m_s": {"a": {"300 K": [0.053, 0.53, 5.0, 38], "600 K": [0.05, 0.5, 4.8, 38], "900 K": [0.046, 0.46, 4.5, 37]}, "c": {"300 K": [0.02, 0.2, 1.9, null], "600 K": [0.019, null, null, null], "900 K": [null, null, null, null]}}, "fermi_level_below_the_valence_band_top_eV": {"300 K": [-0.07, 0.0, 0.1, 0.41], "600 K": [-0.2, -0.07, 0.08, 0.39], "900 K": [-0.35, -0.17, 0.04, 0.36]}, "conductivity_mass_in_electron_masses": {"300 K": [0.67, 0.67, 0.71, 0.97], "600 K": [0.71, 0.72, 0.75, 0.99], "900 K": [0.77, 0.77, 0.8, 1.0]}, "seebeck_mass_in_electron_masses": {"300 K": [0.71, 0.71, 0.72, 1.0], "600 K": [0.73, 0.73, 0.74, 1.2], "900 K": [0.78, 0.78, 0.81, 1.2]}, "highest_power_factor_over_relaxation_time_1e10_W_per_m_K2_s": {"300 K": 3.7, "600 K": 13, "900 K": 29}, "doping_at_that_power_factor_per_cm3": {"300 K": 5e+19, "600 K": 1e+21, "900 K": 1e+21}, "seebeck_coefficient_at_that_power_factor_microvolt_per_K": {"300 K": 137, "600 K": 67, "900 K": 103}, "with_a_coefficient_of_at_least_100_microvolt_per_K": {"highest_power_factor_over_relaxation_time_1e10_W_per_m_K2_s": {"600 K": 10}, "doping_at_that_power_factor_per_cm3": {"600 K": 2e+20}, "seebeck_coefficient_at_that_power_factor_microvolt_per_K": {"600 K": 130}}, "gap_of_these_bands_eV": 2.47}, "structure": {"cell": {"a": 2.891, "c": 10.48}, "sites": [["Li", "2a", 0, 0, 0], ["Ta", "2c", "1/3", "2/3", 0.25], ["O", "4f", "1/3", "2/3", 0.6227]], "relaxed_in": "r²SCAN", "starting_structure": "a calculated one from the Alexandria database"}, "ground_state": {"method": "r²SCAN", "program": "dft", "energy_above_hull_meV_per_atom": 0, "magnetic_order": "none"}, "notes_on_the_results": {"notes": ["The bands are r²SCAN's, corrected by a fit to HSE06's own levels at 61 k-points. Near the edges the fit misses a point that is left out of it by about 1 meV, on average.", "The bands have a gap of 2.47 eV, against a gap of 1.91 eV in r²SCAN with spin–orbit coupling.", "Within 0.3 eV of their top, the valence bands have maxima at Γ (one valley).", "The sums count the calculated bands' states within 1.2 eV of the band edges, with BoltzTraP2's limit on the Fermi function's argument (fd._FD_XMAX) set to 60. For the second set, our script finds the mean squared velocity at each energy in bins of 0.005 meV, on up to eight randomly shifted k-meshes.", "BoltzTraP2 interpolated the bands from 165 k-points that symmetry leaves distinct, and misses further points near the edges by about 1 meV. The crystal's lattice planes lie up to 10.5 Å apart, so each k-point near a band edge was put on a line of 16 across the zone, at right angles to those planes. As a check, the sums were repeated with lines of half as many, and with a Fourier series that is smoother from one line to the next, each time with other random shifts. That changes the given tables of Seebeck coefficients and conductivities by 5% or less, with a coefficient's size taken as at least 86 μV/K and at most 500. Any that it changes by over 5%, or doesn't give, is null, as is an axis's coefficient wherever its conductivity is. So is any mass or power factor that rests on one, or itself changes by over 10%, or whose best doping isn't settled.", "The highest power factor is sought among the dopings of 10¹⁷ to 10²¹ per cm³ that give the coefficient the carriers' own sign, and leave the Fermi level within 0.5 eV of the gap. At 600 and 900 K it is still rising at one of those limits. At 600 K its coefficient is under 100 μV/K in size, so the carriers' own conduction of heat would leave a poor thermoelectric."]}, "run_times": {"this_property": ["r²SCAN+SOC single point with band energies, 2 runs (8 atoms, 192 k-points): 10 s (bands at 63 k-points) and 10 s (bands at 94 k-points) on 16 vCPUs (Intel Xeon).", "r²SCAN+SOC single point with band energies, 2 runs (8 atoms, 192 k-points): 10 s (bands at 16 k-points) and 13 s (bands at 34 k-points) on 4 vCPUs (AMD EPYC).", "Gaussian-process model of a hybrid's correction to the bands, 3 runs: 1 to 2 s each on 4 vCPUs (Intel Xeon), summing to 4 s.", "HSE06+SOC single point with band energies, 2 runs (8 atoms, 98 k-points, light settings): 41 s (bands at 20 k-points) and 49 s (bands at 25 k-points) on 16 vCPUs (AMD EPYC).", "BoltzTraP2, band interpolation and Boltzmann transport, 3 runs (8 atoms, 8 bands): from 25 s to 43 s (both of those: 165 irreducible k-points) on 4 vCPUs (AMD EPYC), summing to 1.7 min.", "BoltzTraP2, band interpolation and search for valleys (8 atoms, 8 bands, 77 irreducible k-points): 4 s on 4 vCPUs (AMD EPYC).", "Together these used 38 vCPU-minutes."]}}